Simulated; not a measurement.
{"formula": "Mg2MnRh5B2", "space_group": "P4/mbm", "property": "orbital make-up of the electronic states", "method": {"name": "r²SCAN, with Löwdin's projections of the states", "program": "our DFT code", "known_error": "In our tests on 61 crystals, our DFT code and VASP agreed within 0.05 eV on a centre and 1 point on a share nine times in ten, but another choice of orbitals often changes a share by 10 to 60% of itself, and typically moves a centre by 0.1 eV, or by 0.3 for an early metal's d and 0.7 for a metal's p."}, "notes": ["Our DFT code projects the states on free atoms' orbitals, made orthogonal by Löwdin's method, and our own script averages over energy, so counts and shares are approximate.", "A shell's centre is the mean energy of the middle 80% of its filled states, over all its element's atoms, and its marks are the means around their 10% and 90% points. Its count includes its share of the bonds, so a formally empty shell has one too.", "Energies are from the Fermi level, and states are counted down to −12 eV, or −17 for B 2p. A shell may have gaps between its marks, so its centre is a mean and needn't be a level. Weight in a distant band can pull a mark far out, and the centre too.", "Densities of states are of both spins, and are converged to about 5%, except beside narrow peaks and in dips. Those at the Fermi level are averaged over about 0.1 eV, so beside a steep edge they take in its tail.", "The rest of the states lies in shells that aren't named, such as most elements' outer s, or in no orbital, as between the atoms. Most metals' empty p shells aren't projected on, so their neighbours' counts and shares take in part of that weight.", "The remaining notes are on the crystal's structure and ground state.", "r²SCAN can give a metal moments that are too large, or that the real one lacks, and can choose the wrong order."], "structure": {"cell": {"a": 9.391, "c": 2.908}, "sites": [["Mg", "4g", 0.177, 0.677, 0], ["Mn", "2a", 0, 0, 0], ["Rh", "2c", 0, 0.5, 0.5], ["Rh", "8j", 0.0706, 0.2182, 0.5], ["B", "4g", 0.3746, 0.8746, 0]], "relaxed_in": "r²SCAN", "starting_structure": "a calculated one from the Materials Cloud three-dimensional crystals database, as copied in the data set Massive Atomic Diversity"}, "values": {"filled_shells": {"Mn 3d": {"electrons_per_atom": 5.5, "centre_eV": -2.84, "lower_mark_eV": -4.5, "upper_mark_eV": -1.0}, "Rh 4d": {"electrons_per_atom": 8.4, "centre_eV": -2.82, "lower_mark_eV": -5.4, "upper_mark_eV": -1.0}, "B 2p": {"electrons_per_atom": 2.5, "centre_eV": -4.62, "lower_mark_eV": -6.4, "upper_mark_eV": -1.4}}, "states_at_the_fermi_level_per_eV_per_atom": 0.35, "mean_states_per_eV_per_atom_in_ranges_from_the_fermi_level": {"−1.5 to 0 eV": 0.82, "−0.3 to 0 eV": 0.32, "0 to 0.3 eV": 0.33, "0 to 1.5 eV": 0.31}, "shares_at_the_fermi_level_percent": {"Rh 4d": 62, "Mn 3d": 11, "B 2p": 9, "the rest": 18}, "states_at_the_fermi_level_per_eV_per_atom_of_its_element": {"Mn 3d": 0.37, "Rh 4d": 0.43, "B 2p": 0.16}}, "ground_state": {"method": "r²SCAN", "program": "our DFT code", "energy_above_hull_meV_per_atom": 0, "magnetic_order": "antiferromagnetic"}, "notes_on_the_results": {"notes": ["Within 1.5 eV of the Fermi level the density of states, per eV and atom and averaged over about 0.1 eV, is highest (1.39) at the lower end of that range. Within 1.5 eV of the Fermi level it is lowest (0.24) at +0.95 eV."]}, "run_times": {"this_property": ["Our DFT code, r²SCAN single point with density of states (80 atoms, 48 k-points, 294-point k-mesh for the density of states, spin-polarised): 13 min on 16 vCPUs (AMD EPYC)."]}}